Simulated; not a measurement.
{"formula": "Na2HgO2", "space_group": "I4/mmm", "property": "point defect", "of": {"defect": "Mg on Na's site"}, "method": {"name": "r²SCAN supercell at one k-point, searched from several starting structures in PBEsol, corrected for its size, and set against HSE06's band edges", "program": "VASP 6.6.1, with our DFT code for the band edges and the permittivity, and pydefect 0.10.1 for the correction"}, "notes": ["Charges from +1 to −1 were calculated, in a supercell of 60 atoms whose images lie 9.8 Å apart. There, at one mean-value k-point, away from Γ, VASP relaxed ten defect structures with PBEsol, and then, with r²SCAN, the best at each charge that the defect held. A relaxation stops, often at its first step in the second functional, once it is predicted to gain under 4 meV more in the first or 8 meV in the second, and that gain is counted. One that runs out of steps may have up to 50 meV left. The size correction (after Kumagai and Oba) uses a static permittivity of 5.8 to 7.3 by axis.", "The remaining notes are on the crystal's structure and ground state.", "The gap in r²SCAN is typically 20 to 30% too narrow, by our tests."], "caution": "Some of these results are doubtful; see the notes after them.", "structure": {"cell": {"a": 3.388, "c": 13.296}, "sites": [["Na", "4e", 0, 0, 0.3229], ["Hg", "2a", 0, 0, 0], ["O", "4e", 0, 0, 0.1487]], "relaxed_in": "r²SCAN", "starting_structure": "a measured one from the Crystallography Open Database"}, "values": {"host_band_gap_eV": 2.96, "stable_charges": [1, 0], "further_charges_may_be_stable": true, "transition_levels": [{"charges": "+1/0", "above_valence_band_eV": null, "below_conduction_band_eV": null}], "formation_energy_with_fermi_level_at_valence_band_top_eV": {"+1": -0.81, "0": null}, "formation_energy_with_fermi_level_in_mid_gap_eV": 0.66, "growth_for_these_energies": {"favours_the_defect": "most", "chemical_potentials_from_elements_at_0_K_eV": {"Mg": -3.98, "Na": -1.05}, "in_equilibrium_with": ["elemental Hg", "solid MgO from the Materials Project"]}}, "ground_state": {"method": "r²SCAN", "program": "our DFT code", "energy_above_hull_meV_per_atom": 0, "magnetic_order": "none"}, "notes_on_the_results": {"notes": ["Aligned by the mean electrostatic potential, HSE06's valence-band top lies 0.75 eV below r²SCAN's, and its conduction-band bottom 0.11 eV above r²SCAN's, whose gap is 2.09 eV with the supercell's settings. These values leave out spin–orbit coupling, which narrows the ground state's gap by 0.09 eV. Unless it is said below, a deep level stays put while those edges move, so its depth changes by that edge's shift.", "The level (+1/0) isn't settled: at a charge of 0, the search for a trapped electron found only one that has at most a quarter of its orbital on any one atom, and whose depth this method can't give. Such a carrier can still be a small polaron that one atom shares with its neighbours. By r²SCAN or r²SCAN+rVV10, with the self-interaction taken out, most that we examined had over two thirds of their orbital on seven atoms. It isn't known whether the defect can turn negative.", "At a charge of +1, it has 5 O at 2.01 to 2.15 Å, where Na had 5 O at 2.32 to 2.43 Å.", "At a charge of −1 the extra electrons spread widely from each of the search's usual starting structures that settled in PBEsol, whose conduction band lies too low. So four distorted starting structures were relaxed again at a k-point where that band lies 0.54 eV higher. None gave a settled structure with those electrons localised in the gap. A DX centre isn't ruled out.", "These further numbers aren't settled. At a charge of 0 the search for a trapped electron found one that is bound by 0.71 eV, but only 24% of it lies on its leading atom. The distortion that traps the electron costs 0.66 eV, so that its light would peak at 1.58 eV.", "These numbers aren't settled, and are only for information. With the Fermi level at the valence-band top, the formation energy came out at 1.91 eV or less at a charge of 0. A bound isn't a run's energy, but that of the next charge with a weakly bound carrier added.", "O₂ is taken as no richer than at 1000 K and 1 bar, and all else is at 0 K. With the Fermi level less than 0.81 eV above the valence-band top its energy is below zero, so it would form until it had pushed the Fermi level back.", "Only the nearest neighbours are listed, so longer bonds may be left out. HSE06 often makes so wide a gap too narrow, by a few tenths of an eV or, in the widest, by over 2 eV, so levels may lie further from one edge or both than is given, and one just inside the true gap may be missed. The edges' error also passes into the formation energies of charged states, and of those with a shallow or localised carrier.", "The remaining notes are on the crystal's structure and ground state.", "Learned potentials relaxed some other structures of this formula and put them higher, and DFT didn't calculate them, so one may still be lower."], "on_the_method": {"known_error": "Twenty donors' levels were 0.15 eV from measured ones on average, but the seven deeper than 0.1 eV were 0.4 off and the worst 1.4; formation energies were 0.5 eV off for Schottky and Frenkel pairs, nearly all in halides, and a like calculation of neutral oxygen vacancies was 0.8 eV off."}}, "run_times": {"this_property": ["Our DFT code, r²SCAN single point (5 atoms, 147 k-points): 3 s on 4 vCPUs (AMD EPYC).", "Our DFT code, HSE06 single point with band energies, 2 runs (5 atoms, 147 k-points): 14 s (bands at 1 k-point) and 19 s (bands at 2 k-points) on 16 vCPUs (AMD EPYC).", "Our DFT code, r²SCAN single point with band energies (5 atoms, 243 k-points, bands at 4 k-points): 5 s on 4 vCPUs (AMD EPYC).", "Our DFT code, r²SCAN DFPT Γ-point phonons, permittivity and Born charges with their ground state (5 atoms, 243 k-points, further k-points of its own for the field's response): 24 s on 4 vCPUs (AMD EPYC).", "pydefect, finite-size charge corrections, 12 runs: 2 to 3 s each on 4 vCPUs (AMD EPYC), summing to 29 s.", "Its runs, timed or not, include those on the perfect crystal, and any on an element, but not those behind its hull of competing phases."]}}